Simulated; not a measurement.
{"formula": "La2SnS5", "space_group": "Pbam", "property": "point defect", "of": {"defect": "interstitial Sn"}, "method": {"name": "r²SCAN supercell at one k-point, searched from several starting structures in PBEsol, corrected for its size, and set against HSE06's band edges", "program": "VASP 6.6.1, with our DFT code for the band edges and the permittivity, and pydefect 0.10.1 for the correction", "known_error": "This sort of defect wasn't checked systematically, but donors' levels deeper than 0.1 eV were 0.4 eV from measured ones on average, and anion vacancies' 0.6 eV; formation energies were 0.5 eV off for Schottky and Frenkel pairs, nearly all in halides, and a like calculation of neutral oxygen vacancies was 0.8 eV off."}, "notes": ["Charges from +4 to 0 were calculated, in a supercell of 64 atoms whose images lie 11.3 Å apart. There, at one mean-value k-point, away from Γ, VASP relaxed 19 defect structures with PBEsol, and then, with r²SCAN, the best at each charge that the defect held. A relaxation stops, often at its first step in the second functional, once it is predicted to gain under 4 meV more in the first or 8 meV in the second, and that gain is counted. One that runs out of steps may have up to 50 meV left. The size correction (after Kumagai and Oba) uses a static permittivity of 22 to 27 by axis, from our DFT code's perturbation theory with r²SCAN. That functional gives this crystal a direct gap of only 0.31 eV, so the permittivity is a rough one, from a coarse k-mesh that avoids the points of high symmetry."], "caution": "Some of these results are doubtful; see the notes after them.", "values": {"host_band_gap_eV": 0.59, "stable_charges": [2, 1, 0], "further_charges_may_be_stable": true, "transition_levels": [{"charges": "+2/+1", "above_valence_band_eV": 0.57, "below_conduction_band_eV": 0.02, "kind": "shallow donor"}, {"charges": "+1/0", "above_valence_band_eV": 0.59, "below_conduction_band_eV": 0.01, "kind": "shallow donor"}], "formation_energy_with_fermi_level_at_valence_band_top_eV": {"+4": 0.24, "+3": 0.22, "+2": 0.16, "+1": 0.74, "0": 1.32}, "formation_energy_with_fermi_level_in_mid_gap_eV": 0.76, "growth_for_these_energies": {"favours_the_defect": "most", "chemical_potentials_from_elements_at_0_K_eV": {"Sn": -0.26}, "in_equilibrium_with": ["solid La₂S₃ from the Materials Project", "solid SnS from the Materials Project"]}, "opposite_growth": {"chemical_potentials_from_elements_at_0_K_eV": {"Sn": -1.26}, "in_equilibrium_with": ["solid SnS₂ from the Materials Project", "solid LaS₂ from the Materials Project"], "adds_to_formation_energy_eV": 1.0}}, "structure": {"cell": {"a": 7.978, "b": 11.352, "c": 4.024}, "sites": [["La", "4g", 0.0742, 0.3312, 0], ["Sn", "2b", 0, 0, 0.5], ["S", "2d", 0, 0.5, 0.5], ["S", "4g", 0.1867, 0.0697, 0], ["S", "4h", 0.1431, 0.7987, 0.5]], "relaxed_in": "r²SCAN", "starting_structure": "a calculated one from the Materials Project"}, "ground_state": {"method": "r²SCAN", "program": "our DFT code", "energy_above_hull_meV_per_atom": 0, "magnetic_order": "none"}, "notes_on_the_results": {"notes": ["Aligned by the mean electrostatic potential, HSE06's valence-band top lies 0.30 eV below r²SCAN's, and its conduction-band bottom 0.08 eV above r²SCAN's, whose gap is 0.21 eV with the supercell's settings. These values leave out spin–orbit coupling, which hardly changes the ground state's gap. Unless it is said below, a deep level stays put while those edges move, so its depth changes by that edge's shift.", "The level (+2/+1) is shallow: no deeper state of its electron was found by a search that began in PBEsol, and a hydrogen-like model with a calculated band mass of 0.21 free-electron masses binds it by roughly 0.02 eV. The level (+1/0) is shallow: no deeper state of its electron was found by a search that began in PBEsol, and a hydrogen-like model with a calculated band mass of 0.21 free-electron masses binds it by under 0.01 eV.", "At a charge of +2, it has 4 S at 2.50 Å and 1 Sn at 2.68 Å, and one Sn atom has moved 1.3 Å away from it.", "At a charge of +4 it or the atoms near it can rearrange, but the best such structure that was found misses being stable by 0.07 eV where it comes nearest: it has 4 S at 2.50 to 2.75 Å and 1 Sn at 3.00 Å, and one Sn atom has moved 1.5 Å away from it.", "From its element at 0 K, whatever else that would form, it costs 0.26 eV less.", "No run was made at a negative charge, since the search stops where PBEsol shows no level of the defect's own for more electrons, so such a state isn't ruled out.", "The size correction reaches 2.1 eV, so the energy at a charge of +4 is less sure. Only its likeliest places were calculated, so a lower one may have been missed. Only the nearest neighbours are listed, so longer bonds may be left out.", "The remaining notes are on the crystal's structure and ground state.", "In r²SCAN, a gap as narrow as this crystal's is often half the real one, or less."]}, "run_times": {"this_property": ["Our DFT code, r²SCAN single point (16 atoms, 24 k-points): 13 s on 4 vCPUs (AMD EPYC).", "Our DFT code, HSE06 single point with band energies, 2 runs (16 atoms, 48 k-points): 2.0 min (bands at 1 k-point) and 2.6 min (bands at 4 k-points) on 32 vCPUs (AMD EPYC).", "Our DFT code, r²SCAN single point with band energies (16 atoms, 72 k-points, bands at 4 k-points): 24 s on 4 vCPUs (AMD EPYC).", "Our DFT code, r²SCAN DFPT permittivity and Born charges with their ground state (16 atoms, 30 k-points): 2.5 min on 16 vCPUs (AMD EPYC).", "Our DFT code, r²SCAN DFPT Γ-point phonons with their ground state (16 atoms, 30 k-points): 21 min on 16 vCPUs (AMD EPYC).", "pydefect, finite-size charge corrections, 18 runs: 2 to 3 s each on 4 vCPUs (AMD EPYC), summing to 48 s.", "Its runs, timed or not, include those on the perfect crystal, and any on an element, but not those behind its hull of competing phases."]}}